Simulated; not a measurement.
{"formula": "Ag4Al7", "space_group": "Cm", "property": "relaxed structure and formation energy", "method": {"name": "r²SCAN", "program": "dft", "known_error": "On alloys and other crystals with few anions or none in our tests, it missed measured formation enthalpies by 0.05 eV per atom and volumes by 1.5% on average. Its competing phases and elements may have used any of our builds. Put on one zero, their energies agreed within 0.13 meV per atom in nine of ten, but about one magnetic run in fifty ended in another state."}, "notes": ["A learned potential took the relaxation's first steps, and DFT finished it. No distortion of lower symmetry was looked for, except any that an order of spins or orbitals brings, so the crystal may be unstable against one.", "The hull is built from a list of measured and predicted phases of these elements, in the same method. Most of those were relaxed by a learned potential and then loosely by DFT, which in a few left the potential's cell as it was.", "In our tests the cohesive energies of 22 transition metals missed by 0.4 eV per atom on average, and a compound carries its elements' errors in proportion.", "The states at the Fermi level are averaged over about 0.1 eV.", "A label such as Ag1 counts that element's sites, in the structure's order.", "The formation energy is relative to fcc Ag and fcc Al."], "values": {"formation_energy_eV_per_atom": 0.03, "energy_above_hull_meV_per_atom": 61, "cohesive_energy_eV_per_atom": 3.3, "band_gap_eV": 0.0, "states_at_fermi_level_per_eV_per_atom": 0.3, "unenhanced_sommerfeld_coefficient_mJ_per_K2_per_mol_of_atoms": 0.7, "density_g_per_cm3": 5.69, "volume_Å3_per_atom": 16.46, "magnetic_order": "none", "dimensions_of_bonding": 3, "is_polar": true, "nearest_neighbours_Å": {"Ag–Al": 2.71, "Al–Al": 2.75}, "neighbours": {"Ag1": "10 Al at 2.77 to 2.99 Å and 2 Ag at 2.86 and 2.91 Å [cuboctahedron]", "Ag2, Ag3 and Ag4": "8 Al at 2.71 to 2.98 Å and 4 Ag at 2.86 to 2.99 Å [cuboctahedron]", "Al1, Al3 and Al6": "8 Al at 2.75 to 3.01 Å and 4 Ag at 2.77 to 2.98 Å [cuboctahedron]", "Al2": "5 Ag (1 at 2.78, 2 at 2.84 and 2 at 2.86 Å) and 7 Al at 2.78 to 3.00 Å [cuboctahedron]", "Al4": "5 Al at 2.78 to 2.98 Å and 7 Ag (2 at 2.82, 3 at 2.86 and 2 at 2.87 Å) [cuboctahedron]", "Al5": "5 Al (1 at 2.80, 3 at 2.83 and 1 at 2.92 Å) and 7 Ag at 2.84 to 2.89 Å [cuboctahedron]", "Al7": "3 Ag (1 at 2.71, 1 at 2.72 and 1 at 2.99 Å) and 9 Al at 2.83 to 3.01 Å [cuboctahedron]"}, "lowest_mixture_of_other_formulas": [{"formula": "AgAl", "space_group": "Pmmn", "share_of_atoms": 0.727, "formation_energy_eV_per_atom": -0.043, "structure_is_from": "Alexandria"}, {"formula": "Al", "share_of_atoms": 0.273}], "energy_above_that_mixture_meV_per_atom": 61}, "structure": {"cell": {"a": 14.279, "b": 3.987, "c": 6.543, "beta": 103.55}, "sites": [["Ag", "2a", 0, 0, 0], ["Ag", "2a", 0.0853, 0, 0.4497], ["Ag", "2a", 0.1857, 0, 0.9055], ["Ag", "2a", 0.7299, 0, 0.6152], ["Al", "2a", 0.2725, 0, 0.3506], ["Al", "2a", 0.3656, 0, 0.8112], ["Al", "2a", 0.4529, 0, 0.2675], ["Al", "2a", 0.5475, 0, 0.7252], ["Al", "2a", 0.6368, 0, 0.1744], ["Al", "2a", 0.8175, 0, 0.0763], ["Al", "2a", 0.9087, 0, 0.5401]], "relaxed_in": "r²SCAN", "before_relaxation": {"source": "a calculated one from the Alexandria database", "space_group": "Cm", "cell": {"a": 14.643, "b": 4.011, "c": 6.53, "beta": 103.74}, "sites": [["Ag", "2a", 0, 0, 0], ["Ag", "2a", 0.0832, 0, 0.4525], ["Ag", "2a", 0.186, 0, 0.9099], ["Ag", "2a", 0.7296, 0, 0.6153], ["Al", "2a", 0.2719, 0, 0.351], ["Al", "2a", 0.3651, 0, 0.8115], ["Al", "2a", 0.4521, 0, 0.2674], ["Al", "2a", 0.547, 0, 0.7262], ["Al", "2a", 0.6356, 0, 0.1786], ["Al", "2a", 0.8173, 0, 0.0779], ["Al", "2a", 0.9073, 0, 0.5389]]}}, "notes_on_the_results": {"notes": ["Another structure of this formula, one from Alexandria in space group C2/m, lies 45 meV per atom below the crystal. That structure has a formation energy of −0.015 eV per atom and 16.3 Å³ per atom, and is listed with 11 atoms in its primitive cell. On its own mesh of k-points, that structure's gap is zero in r²SCAN.", "No lower state came from starting with parallel spins."]}, "run_times": {"relaxation_and_ground_state": ["The learned potential PET-MAD, first guess at the structure, which DFT may not use (11 atoms): 13 s on 4 vCPUs (AMD EPYC).", "r²SCAN single point, 2 runs (11 atoms): 14 s (72 k-points, spin-polarised) and 23 s (200 k-points, light settings) on 4 vCPUs.", "r²SCAN single point, 3 runs (11 atoms): from 14 s (540 k-points) to 23 s (200 k-points, spin-polarised, light settings) on 16 vCPUs (Intel Xeon), summing to 54 s.", "r²SCAN relaxation (11 atoms, 225 k-points, 8 steps): 21 s on 16 vCPUs (Intel Xeon).", "r²SCAN single point with band energies (11 atoms, 240 k-points, bands at 333 k-points): 23 s on 16 vCPUs (Intel Xeon).", "Together these used 29 vCPU-minutes."]}}